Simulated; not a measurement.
{"formula": "Sr2InSbO6", "space_group": "Fm-3m", "property": "effective masses", "method": {"name": "r²SCAN without spin–orbit coupling or phonons, as the bare bands' conductivity masses, averaged over each edge's carriers at 300 K", "program": "The DFT code and BoltzTraP2 26.3.1", "known_error": "In our tests against HSE06 with spin–orbit coupling, r²SCAN's mean masses were 8% off for the electrons of 12 semiconductors and 13% off for the holes of nine, which were mostly too light."}, "notes": ["The distance to the next band is the least at one k-point, among the states within 0.1 eV of the edge.", "The remaining notes are on the crystal's structure and ground state.", "The gap of an oxide of Zn, Cd, In or tetravalent Sn in r²SCAN is often half the real one."], "caution": "The crystal's structure or ground state is in some doubt; see the notes after the results.", "values": {"electron_mass_mₑ": 0.24, "electron_density_of_states_mass_mₑ": 0.24, "effective_density_of_conduction_states_at_300_K_per_cm3": 3e+18, "conduction_bottom_at": "Γ", "distance_to_the_next_conduction_band_eV": 3.55, "hole_mass_mₑ": 2.0, "hole_density_of_states_mass_mₑ": 5.7, "effective_density_of_valence_states_at_300_K_per_cm3": 3.4e+20, "valence_top_at": "Γ", "distance_to_the_next_valence_band_eV": 0.0}, "structure": {"cell": {"a": 8.146}, "sites": [["Sr", "8c", 0.25, 0.25, 0.25], ["In", "4a", 0, 0, 0], ["Sb", "4b", 0.5, 0.5, 0.5], ["O", "24e", 0.259, 0, 0]], "relaxed_in": "r²SCAN", "starting_structure": "a calculated one from the Materials Project"}, "ground_state": {"method": "r²SCAN", "program": "dft", "energy_above_hull_meV_per_atom": 40, "magnetic_order": "none"}, "notes_on_the_results": {"notes": ["Three bands meet at the valence top, to within 5 meV.", "The remaining notes are on the crystal's structure and ground state.", "The crystal lies 40 meV per atom above another structure of this formula, one from the Materials Project in space group P2_1/c."]}, "run_times": {"this_property": ["r²SCAN single point with band energies, 4 runs (10 atoms, 4×4×4 k-mesh): from 5 s (bands at 20 k-points) to 9 s (bands at 24 k-points) on 4 vCPUs (Intel Xeon), summing to 31 s.", "r²SCAN single point with band energies, 2 runs (10 atoms, 4×4×4 k-mesh, bands at 320 k-points): 7 to 11 s each on 16 vCPUs (AMD EPYC).", "BoltzTraP2, band interpolation and Boltzmann transport (10 atoms, 4 bands, 265 irreducible k-points): 10 s on 4 vCPUs (AMD EPYC).", "Together these used 7.5 vCPU-minutes."]}}